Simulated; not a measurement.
{"material": "amorphous Ga₂Ge₂O₇ on 4H-SiC", "family": "amorphous insulators on GaN and silicon carbide", "design": {"channel": "4H-SiC", "host": "Ge", "guest": "Ga", "share": 0.5, "nitrogen": 0}, "what": "one periodic stack of amorphous Ga₂Ge₂O₇ and 4H-SiC(0001), with two interfaces", "formula": "Ga20C120Ge20H24O82Si120", "method": "Quenched from the melt with the learned potential PET-MAD, and partly relaxed in r²SCAN with the channel's inner planes held. The barriers use this stack's line-up, HSE06 edges for the channel, and dielectric-dependent PBE0 edges for the vibrating glass. The channel is two mirrored halves, whose backs are capped with hydrogen and face each other across a gap.", "check_against_measurements": {"summary": "Barriers for holes were compared with 18 photoemission values from three groups, mostly of simple oxides on GaN. A change of insulator within one group's values was 0.63 eV off, against 1.03 eV for predicting no change, but among the metal oxides alone it was hardly better than predicting no change. Barriers for electrons failed the same check (1.6 eV off, no better than no change), and oxynitrides, the interface's own dipole and the other properties are unchecked.", "properties": {"barrier for holes": {"bar": "missed, with an error in a change of 0.63 eV, where 0.5 was allowed and predicting no change gives 1.03", "least_change_taken_as_resolved": "0.65 eV"}}, "failed": {"barrier for electrons": "an error in a change of 1.63 eV, against a bar of 0.50 and 1.60 for predicting no change"}}, "known_limit": "Against 12 measured cases on GaN and SiC, ten of this method's conduction edges were within about 0.8 eV, as often high as low. MgO's was about 3 eV too low, and that of an oxide of Al and Ti 1.5 eV too high. So a change in the barrier for electrons between insulators was no better than predicting none.", "caveats": ["By our own rule, a cell is partly crystallised if its cations' strongest Bragg peak is over half a perfect crystal's. Glassy ones have 0.15 to 0.4 of it, and some lie between.", "The hybrid's gaps of these glasses can miss those of real films by about 2 eV either way. Silica's is 9.9 eV against a measured 8.9 (Afanas'ev and Stesmans, 2000), and MgO's barriers on GaN are 2.3 eV for holes and 0.1 for electrons, against a measured 1.2 and 2.8 (Supardan and colleagues, 2019)."], "quench_ps": 14.4, "partly_crystallised": false, "strongest_bragg_peak_of_the_cations": 0.319, "barriers_ev": {"electrons": 0.111, "holes": 2.453}, "r2scan_gap_at_one_k_point_ev": 2.539, "largest_force_left_ev_angstrom": 0.045, "structure_from_learned_potential": {"lattice_angstrom": [[9.228, 5.328, 0.0], [-9.228, 5.328, 0.0], [0.0, 0.0, 44.778]], "sites_fractional": [["Si", 0.0009, 0.4935, 0.6137], ["Si", 0.1646, 0.8349, 0.6118], ["Si", 0.9996, 0.9997, 0.6127], ["Si", 0.1634, 0.3307, 0.6126], ["Si", 0.3376, 0.6693, 0.6123], ["Si", 0.336, 0.167, 0.6121], ["Si", 0.5028, 0.4987, 0.6115], ["Si", 0.6656, 0.8339, 0.6112], ["Si", 0.4989, 0.9985, 0.6109], ["Si", 0.6646, 0.331, 0.6117], ["Si", 0.8342, 0.6694, 0.6122], ["Si", 0.8289, 0.1633, 0.6116], ["C", 0.1661, 0.6654, 0.5996], ["C", 0.3332, 0.9996, 0.5977], ["C", 0.1681, 0.166, 0.5988], ["C", 0.3334, 0.4988, 0.599], ["C", 0.5011, 0.8345, 0.5971], ["C", 0.5003, 0.3325, 0.5973], ["C", 0.6665, 0.6674, 0.5978], ["C", 0.8331, 0.9995, 0.598], ["C", 0.6652, 0.1659, 0.5976], ["C", 0.8344, 0.4993, 0.5997], ["C", 0.9994, 0.8338, 0.5976], ["C", 0.9973, 0.3291, 0.5977], ["Si", 0.1662, 0.6661, 0.5566], ["Si", 0.3332, 0.9999, 0.5557], ["Si", 0.1668, 0.1665, 0.5563], ["Si", 0.3332, 0.4996, 0.5563], ["Si", 0.5001, 0.8335, 0.5554], ["Si", 0.4999, 0.3331, 0.5555], ["Si", 0.6666, 0.6669, 0.5557], ["Si", 0.8335, 1.0, 0.5558], ["Si", 0.6664, 0.1666, 0.5556], ["Si", 0.8339, 0.5, 0.5565], ["Si", 0.9999, 0.8336, 0.5558], ["Si", 0.9994, 0.3326, 0.5559], ["C", 0.1667, 0.5, 0.5418], ["C", 0.3333, 0.8333, 0.5418], ["C", 0.1667, 1.0, 0.5418], ["C", 0.3333, 0.3333, 0.5418], ["C", 0.5, 0.6667, 0.5418], ["C", 0.5, 0.1667, 0.5418], ["C", 0.6667, 0.5, 0.5418], ["C", 0.8333, 0.8333, 0.5418], ["C", 0.6667, 1.0, 0.5418], ["C", 0.8333, 0.3333, 0.5418], ["C", 0.0, 0.6667, 0.5418], ["C", 0.0, 0.1667, 0.5418], ["Si", 0.1667, 0.5, 0.4995], ["Si", 0.3333, 0.8333, 0.4995], ["Si", 0.1667, 1.0, 0.4995], ["Si", 0.3333, 0.3333, 0.4995], ["Si", 0.5, 0.6667, 0.4995], ["Si", 0.5, 0.1667, 0.4995], ["Si", 0.6667, 0.5, 0.4995], ["Si", 0.8333, 0.8333, 0.4995], ["Si", 0.6667, 1.0, 0.4995], ["Si", 0.8333, 0.3333, 0.4995], ["Si", 0.0, 0.6667, 0.4995], ["Si", 0.0, 0.1667, 0.4995], ["C", 0.1667, 0.6667, 0.4855], ["C", 0.3333, 0.0, 0.4855], ["C", 0.1667, 0.1667, 0.4855], ["C", 0.3333, 0.5, 0.4855], ["C", 0.5, 0.8333, 0.4855], ["C", 0.5, 0.3333, 0.4855], ["C", 0.6667, 0.6667, 0.4855], ["C", 0.8333, 0.0, 0.4855], ["C", 0.6667, 0.1667, 0.4855], ["C", 0.8333, 0.5, 0.4855], ["C", 0.0, 0.8333, 0.4855], ["C", 0.0, 0.3333, 0.4855], ["Si", 0.1667, 0.6667, 0.4433], ["Si", 0.3333, 0.0, 0.4433], ["Si", 0.1667, 0.1667, 0.4433], ["Si", 0.3333, 0.5, 0.4433], ["Si", 0.5, 0.8333, 0.4433], ["Si", 0.5, 0.3333, 0.4433], ["Si", 0.6667, 0.6667, 0.4433], ["Si", 0.8333, 0.0, 0.4433], ["Si", 0.6667, 0.1667, 0.4433], ["Si", 0.8333, 0.5, 0.4433], ["Si", 0.0, 0.8333, 0.4433], ["Si", 0.0, 0.3333, 0.4433], ["C", 1.0, 0.5, 0.4294], ["C", 0.1667, 0.8333, 0.4294], ["C", 0.0, 0.0, 0.4294], ["C", 0.1667, 0.3333, 0.4294], ["C", 0.3333, 0.6667, 0.4294], ["C", 0.3333, 0.1667, 0.4294], ["C", 0.5, 0.5, 0.4294], ["C", 0.6667, 0.8333, 0.4294], ["C", 0.5, 1.0, 0.4294], ["C", 0.6667, 0.3333, 0.4294], ["C", 0.8333, 0.6667, 0.4294], ["C", 0.8333, 0.1667, 0.4294], ["Si", 1.0, 0.5, 0.3871], ["Si", 0.1667, 0.8333, 0.3871], ["Si", 0.0, 0.0, 0.3871], ["Si", 0.1667, 0.3333, 0.3871], ["Si", 0.3333, 0.6667, 0.3871], ["Si", 0.3333, 0.1667, 0.3871], ["Si", 0.5, 0.5, 0.3871], ["Si", 0.6667, 0.8333, 0.3871], ["Si", 0.5, 1.0, 0.3871], ["Si", 0.6667, 0.3333, 0.3871], ["Si", 0.8333, 0.6667, 0.3871], ["Si", 0.8333, 0.1667, 0.3871], ["C", 0.1667, 0.6667, 0.373], ["C", 0.3333, 0.0, 0.373], ["C", 0.1667, 0.1667, 0.373], ["C", 0.3333, 0.5, 0.373], ["C", 0.5, 0.8333, 0.373], ["C", 0.5, 0.3333, 0.373], ["C", 0.6667, 0.6667, 0.373], ["C", 0.8333, 0.0, 0.373], ["C", 0.6667, 0.1667, 0.373], ["C", 0.8333, 0.5, 0.373], ["C", 0.0, 0.8333, 0.373], ["C", 0.0, 0.3333, 0.373], ["H", 0.1667, 0.6667, 0.3491], ["H", 0.3333, 0.0, 0.3491], ["H", 0.1667, 0.1667, 0.3491], ["H", 0.3333, 0.5, 0.3491], ["H", 0.5, 0.8333, 0.3491], ["H", 0.5, 0.3333, 0.3491], ["H", 0.6667, 0.6667, 0.3491], ["H", 0.8333, 0.0, 0.3491], ["H", 0.6667, 0.1667, 0.3491], ["H", 0.8333, 0.5, 0.3491], ["H", 0.0, 0.8333, 0.3491], ["H", 0.0, 0.3333, 0.3491], ["Si", 0.9954, 0.501, 0.9994], ["Si", 0.1643, 0.836, 0.9995], ["Si", 0.0063, 0.0097, 0.999], ["Si", 0.1674, 0.3382, 0.0006], ["Si", 0.3313, 0.6675, 0.0009], ["Si", 0.3344, 0.1747, 0.0003], ["Si", 0.497, 0.5046, 0.0011], ["Si", 0.6681, 0.8375, 0.9998], ["Si", 0.4953, 0.9958, 0.9994], ["Si", 0.6618, 0.3361, 0.9983], ["Si", 0.8289, 0.6706, 0.0004], ["Si", 0.8315, 0.1655, 0.9988], ["C", 0.1646, 0.6692, 0.0136], ["C", 0.3314, 0.0032, 0.0129], ["C", 0.1684, 0.1726, 0.0146], ["C", 0.3313, 0.5028, 0.015], ["C", 0.4997, 0.8336, 0.0142], ["C", 0.4993, 0.3384, 0.0144], ["C", 0.6644, 0.6699, 0.0142], ["C", 0.8353, 0.0018, 0.0136], ["C", 0.6634, 0.1673, 0.0123], ["C", 0.83, 0.5024, 0.0136], ["C", 0.9991, 0.8375, 0.0133], ["C", 0.9981, 0.3352, 0.0131], ["Si", 0.1661, 0.6672, 0.056], ["Si", 0.3329, 0.0005, 0.0558], ["Si", 0.1668, 0.1676, 0.0564], ["Si", 0.3329, 0.5003, 0.0567], ["Si", 0.5003, 0.8335, 0.0563], ["Si", 0.5001, 0.3342, 0.0563], ["Si", 0.6664, 0.6673, 0.0563], ["Si", 0.8339, 0.0003, 0.0558], ["Si", 0.666, 0.1668, 0.0552], ["Si", 0.8325, 0.5001, 0.0558], ["Si", 0.9999, 0.8342, 0.0559], ["Si", 0.9994, 0.3335, 0.0557], ["C", 0.1667, 0.5, 0.0702], ["C", 0.3333, 0.8333, 0.0702], ["C", 0.1667, 1.0, 0.0702], ["C", 0.3333, 0.3333, 0.0702], ["C", 0.5, 0.6667, 0.0702], ["C", 0.5, 0.1667, 0.0702], ["C", 0.6667, 0.5, 0.0702], ["C", 0.8333, 0.8333, 0.0702], ["C", 0.6667, 1.0, 0.0702], ["C", 0.8333, 0.3333, 0.0702], ["C", 0.0, 0.6667, 0.0702], ["C", 0.0, 0.1667, 0.0702], ["Si", 0.1667, 0.5, 0.1125], ["Si", 0.3333, 0.8333, 0.1125], ["Si", 0.1667, 1.0, 0.1125], ["Si", 0.3333, 0.3333, 0.1125], ["Si", 0.5, 0.6667, 0.1125], ["Si", 0.5, 0.1667, 0.1125], ["Si", 0.6667, 0.5, 0.1125], ["Si", 0.8333, 0.8333, 0.1125], ["Si", 0.6667, 1.0, 0.1125], ["Si", 0.8333, 0.3333, 0.1125], ["Si", 0.0, 0.6667, 0.1125], ["Si", 0.0, 0.1667, 0.1125], ["C", 0.1667, 0.6667, 0.1265], ["C", 0.3333, 0.0, 0.1265], ["C", 0.1667, 0.1667, 0.1265], ["C", 0.3333, 0.5, 0.1265], ["C", 0.5, 0.8333, 0.1265], ["C", 0.5, 0.3333, 0.1265], ["C", 0.6667, 0.6667, 0.1265], ["C", 0.8333, 0.0, 0.1265], ["C", 0.6667, 0.1667, 0.1265], ["C", 0.8333, 0.5, 0.1265], ["C", 0.0, 0.8333, 0.1265], ["C", 0.0, 0.3333, 0.1265], ["Si", 0.1667, 0.6667, 0.1687], ["Si", 0.3333, 0.0, 0.1687], ["Si", 0.1667, 0.1667, 0.1687], ["Si", 0.3333, 0.5, 0.1687], ["Si", 0.5, 0.8333, 0.1687], ["Si", 0.5, 0.3333, 0.1687], ["Si", 0.6667, 0.6667, 0.1687], ["Si", 0.8333, 0.0, 0.1687], ["Si", 0.6667, 0.1667, 0.1687], ["Si", 0.8333, 0.5, 0.1687], ["Si", 0.0, 0.8333, 0.1687], ["Si", 0.0, 0.3333, 0.1687], ["C", 1.0, 0.5, 0.1826], ["C", 0.1667, 0.8333, 0.1826], ["C", 0.0, 0.0, 0.1826], ["C", 0.1667, 0.3333, 0.1826], ["C", 0.3333, 0.6667, 0.1826], ["C", 0.3333, 0.1667, 0.1826], ["C", 0.5, 0.5, 0.1826], ["C", 0.6667, 0.8333, 0.1826], ["C", 0.5, 1.0, 0.1826], ["C", 0.6667, 0.3333, 0.1826], ["C", 0.8333, 0.6667, 0.1826], ["C", 0.8333, 0.1667, 0.1826], ["Si", 1.0, 0.5, 0.2249], ["Si", 0.1667, 0.8333, 0.2249], ["Si", 0.0, 0.0, 0.2249], ["Si", 0.1667, 0.3333, 0.2249], ["Si", 0.3333, 0.6667, 0.2249], ["Si", 0.3333, 0.1667, 0.2249], ["Si", 0.5, 0.5, 0.2249], ["Si", 0.6667, 0.8333, 0.2249], ["Si", 0.5, 1.0, 0.2249], ["Si", 0.6667, 0.3333, 0.2249], ["Si", 0.8333, 0.6667, 0.2249], ["Si", 0.8333, 0.1667, 0.2249], ["C", 0.1667, 0.6667, 0.239], ["C", 0.3333, 0.0, 0.239], ["C", 0.1667, 0.1667, 0.239], ["C", 0.3333, 0.5, 0.239], ["C", 0.5, 0.8333, 0.239], ["C", 0.5, 0.3333, 0.239], ["C", 0.6667, 0.6667, 0.239], ["C", 0.8333, 0.0, 0.239], ["C", 0.6667, 0.1667, 0.239], ["C", 0.8333, 0.5, 0.239], ["C", 0.0, 0.8333, 0.239], ["C", 0.0, 0.3333, 0.239], ["H", 0.1667, 0.6667, 0.2629], ["H", 0.3333, 0.0, 0.2629], ["H", 0.1667, 0.1667, 0.2629], ["H", 0.3333, 0.5, 0.2629], ["H", 0.5, 0.8333, 0.2629], ["H", 0.5, 0.3333, 0.2629], ["H", 0.6667, 0.6667, 0.2629], ["H", 0.8333, 0.0, 0.2629], ["H", 0.6667, 0.1667, 0.2629], ["H", 0.8333, 0.5, 0.2629], ["H", 0.0, 0.8333, 0.2629], ["H", 0.0, 0.3333, 0.2629], ["O", 0.5043, 0.1734, 0.6939], ["Ge", 0.0474, 0.3655, 0.6749], ["O", 0.4793, 0.6884, 0.9207], ["O", 0.1886, 0.5031, 0.9145], ["O", 0.8925, 0.0862, 0.862], ["O", 0.6666, 0.6721, 0.8662], ["O", 0.7801, 0.4042, 0.7982], ["O", 0.003, 0.471, 0.6498], ["O", 0.9624, 0.1883, 0.6948], ["O", 0.8411, 0.2334, 0.9053], ["O", 0.3863, 0.3481, 0.6968], ["O", 0.3389, 0.3523, 0.921], ["O", 0.0041, 0.376, 0.7509], ["Ga", 0.9655, 0.6901, 0.8522], ["O", 0.3099, 0.8748, 0.8108], ["Ge", 0.3534, 0.2375, 0.8385], ["O", 0.4553, 0.6541, 0.8062], ["O", 0.4959, 0.9928, 0.6483], ["Ga", 0.9474, 0.1928, 0.7369], ["O", 0.5189, 0.6752, 0.6932], ["O", 0.1876, 0.3479, 0.9635], ["Ge", 0.987, 0.2388, 0.8855], ["O", 0.3521, 0.6366, 0.8565], ["O", 0.6473, 0.3114, 0.6486], ["Ge", 0.2431, 0.8335, 0.7291], ["Ge", 0.5164, 0.6411, 0.7705], ["Ga", 0.009, 0.8245, 0.6788], ["O", 0.609, 0.5486, 0.7789], ["O", 0.8369, 0.6871, 0.6483], ["O", 0.4924, 0.4246, 0.8539], ["O", 0.3017, 0.1856, 0.7459], ["Ga", 0.5051, 0.6091, 0.8426], ["Ga", 0.4486, 0.1634, 0.7365], ["O", 0.8437, 0.8399, 0.6932], ["Ga", 0.0994, 0.3167, 0.8176], ["O", 0.6739, 0.496, 0.6928], ["O", 0.4473, 0.2257, 0.8068], ["Ge", 0.1783, 0.5061, 0.7608], ["O", 0.1726, 0.2963, 0.7821], ["Ga", 0.3576, 0.4959, 0.705], ["O", 0.3391, 0.1953, 0.9636], ["Ge", 0.3288, 0.5087, 0.9397], ["O", 0.8318, 0.156, 0.9633], ["Ga", 0.2685, 0.6907, 0.8229], ["O", 0.1387, 0.6712, 0.8582], ["O", 0.1401, 0.866, 0.7566], ["Ge", 0.7051, 0.4591, 0.7702], ["Ga", 0.6478, 0.1725, 0.8949], ["O", 0.429, 0.9787, 0.7429], ["Ge", 0.8407, 0.5091, 0.7074], ["O", 0.0083, 0.7111, 0.8119], ["Ge", 0.4617, 0.8461, 0.9341], ["O", 0.3303, 0.6574, 0.964], ["O", 0.0347, 0.036, 0.9628], ["Ge", 0.1423, 0.8651, 0.7953], ["O", 0.1403, 0.0277, 0.8013], ["O", 0.3612, 0.6848, 0.6481], ["O", 0.317, 0.8332, 0.9121], ["O", 0.8156, 0.5173, 0.8659], ["Ga", 0.5176, 0.3586, 0.9372], ["O", 0.986, 0.5048, 0.963], ["O", 0.2123, 0.274, 0.8428], ["O", 0.9912, 0.9977, 0.649], ["Ge", 0.7441, 0.0695, 0.8333], ["Ga", 0.8518, 0.0051, 0.6748], ["O", 0.1787, 0.4752, 0.7007], ["Ga", 0.7606, 0.2368, 0.7825], ["O", 0.9588, 0.8562, 0.8602], ["O", 0.6716, 0.8419, 0.9628], ["O", 0.8101, 0.149, 0.6486], ["O", 0.2142, 0.0502, 0.9157], ["O", 0.6116, 0.9971, 0.9152], ["Ga", 0.6708, 0.7161, 0.9329], ["O", 0.5825, 0.3022, 0.9001], ["O", 0.0666, 0.3903, 0.8617], ["Ge", 0.6505, 0.4858, 0.879], ["O", 0.6468, 0.5449, 0.9168], ["Ga", 0.6857, 0.6702, 0.6758], ["O", 0.3575, 0.1707, 0.6489], ["O", 0.6232, 0.2902, 0.7514], ["O", 0.7892, 0.8845, 0.9087], ["O", 0.3597, 0.095, 0.8568], ["Ge", 0.1548, 0.1314, 0.7686], ["Ga", 0.9545, 0.6365, 0.9454], ["Ge", 0.1876, 0.8809, 0.9231], ["O", 0.8917, 0.2098, 0.8115], ["O", 0.1506, 0.325, 0.6487], ["O", 0.9939, 0.06, 0.7484], ["O", 0.6462, 0.3419, 0.9624], ["Ga", 0.6836, 0.1809, 0.6767], ["O", 0.6613, 0.8379, 0.6488], ["Ga", 0.3348, 0.9912, 0.6721], ["O", 0.6046, 0.8057, 0.7529], ["Ge", 0.1921, 0.5649, 0.8789], ["O", 0.2327, 0.6828, 0.7485], ["O", 0.3556, 0.8365, 0.6938], ["Ge", 0.1835, 0.1738, 0.9387], ["Ge", 0.5084, 0.337, 0.6726], ["O", 0.8352, 0.3445, 0.6968], ["O", 0.1936, 0.9385, 0.7022], ["O", 0.7577, 0.1292, 0.7491], ["Ge", 0.4916, 0.814, 0.6741], ["O", 0.1657, 0.8599, 0.6479], ["O", 0.0367, 0.1679, 0.9155], ["Ge", 0.8083, 0.8703, 0.8677], ["O", 0.4665, 0.9612, 0.9637], ["O", 0.3549, 0.5228, 0.7486], ["Ga", 0.8071, 0.0543, 0.9298], ["O", 0.6332, 0.1175, 0.8557], ["O", 0.6474, 0.9838, 0.6948], ["Ga", 0.5953, 0.9588, 0.7385], ["O", 0.8227, 0.6772, 0.9633], ["O", 0.4912, 0.5147, 0.964], ["O", 0.6937, 0.8844, 0.8388], ["O", 0.84, 0.5637, 0.7442], ["O", 0.0238, 0.7298, 0.9105], ["O", 0.9976, 0.6596, 0.6953], ["O", 0.5281, 0.4943, 0.6478], ["Ga", 0.4699, 0.0774, 0.8252], ["O", 0.1454, 0.8216, 0.9624], ["O", 0.1639, 0.5186, 0.8014], ["O", 0.618, 0.064, 0.803]]}, "structure_after_r2scan": {"lattice_angstrom": [[9.228, 5.328, 0.0], [-9.228, 5.328, 0.0], [0.0, 0.0, 44.778]], "sites_fractional": [["Si", 0.0015, 0.4922, 0.6135], ["Si", 0.1651, 0.8336, 0.6118], ["Si", 0.0001, 0.998, 0.6125], ["Si", 0.1637, 0.3292, 0.6125], ["Si", 0.338, 0.6674, 0.6123], ["Si", 0.3362, 0.1652, 0.6121], ["Si", 0.5033, 0.497, 0.6116], ["Si", 0.6662, 0.8321, 0.611], ["Si", 0.4995, 0.9969, 0.6109], ["Si", 0.6654, 0.3296, 0.6116], ["Si", 0.8345, 0.6675, 0.6121], ["Si", 0.8298, 0.1618, 0.6113], ["C", 0.1669, 0.6645, 0.5997], ["C", 0.3337, 0.9982, 0.5978], ["C", 0.1684, 0.1646, 0.5989], ["C", 0.3339, 0.4972, 0.5991], ["C", 0.5015, 0.8331, 0.5971], ["C", 0.5005, 0.331, 0.5974], ["C", 0.6667, 0.6657, 0.5979], ["C", 0.8336, 0.9979, 0.5979], ["C", 0.6656, 0.1645, 0.5976], ["C", 0.8348, 0.4981, 0.5997], ["C", 0.9998, 0.8322, 0.5976], ["C", 0.9978, 0.3278, 0.5975], ["Si", 0.1663, 0.666, 0.5566], ["Si", 0.3333, 0.9997, 0.5557], ["Si", 0.1671, 0.1662, 0.5563], ["Si", 0.3333, 0.4993, 0.5563], ["Si", 0.5002, 0.8333, 0.5554], ["Si", 0.4998, 0.3328, 0.5556], ["Si", 0.6666, 0.6666, 0.5558], ["Si", 0.8336, 0.9997, 0.5558], ["Si", 0.6665, 0.1664, 0.5555], ["Si", 0.8339, 0.4997, 0.5565], ["Si", 0.9999, 0.8332, 0.5558], ["Si", 0.9994, 0.3322, 0.5558], ["C", 0.1667, 0.5, 0.5418], ["C", 0.3333, 0.8333, 0.5418], ["C", 0.1667, 1.0, 0.5418], ["C", 0.3333, 0.3333, 0.5418], ["C", 0.5, 0.6667, 0.5418], ["C", 0.5, 0.1667, 0.5418], ["C", 0.6667, 0.5, 0.5418], ["C", 0.8333, 0.8333, 0.5418], ["C", 0.6667, 1.0, 0.5418], ["C", 0.8333, 0.3333, 0.5418], ["C", 0.0, 0.6667, 0.5418], ["C", 0.0, 0.1667, 0.5418], ["Si", 0.1667, 0.5, 0.4995], ["Si", 0.3333, 0.8333, 0.4995], ["Si", 0.1667, 1.0, 0.4995], ["Si", 0.3333, 0.3333, 0.4995], ["Si", 0.5, 0.6667, 0.4995], ["Si", 0.5, 0.1667, 0.4995], ["Si", 0.6667, 0.5, 0.4995], ["Si", 0.8333, 0.8333, 0.4995], ["Si", 0.6667, 1.0, 0.4995], ["Si", 0.8333, 0.3333, 0.4995], ["Si", 0.0, 0.6667, 0.4995], ["Si", 0.0, 0.1667, 0.4995], ["C", 0.1667, 0.6667, 0.4855], ["C", 0.3333, 0.0, 0.4855], ["C", 0.1667, 0.1667, 0.4855], ["C", 0.3333, 0.5, 0.4855], ["C", 0.5, 0.8333, 0.4855], ["C", 0.5, 0.3333, 0.4855], ["C", 0.6667, 0.6667, 0.4855], ["C", 0.8333, 0.0, 0.4855], ["C", 0.6667, 0.1667, 0.4855], ["C", 0.8333, 0.5, 0.4855], ["C", 0.0, 0.8333, 0.4855], ["C", 0.0, 0.3333, 0.4855], ["Si", 0.1667, 0.6667, 0.4433], ["Si", 0.3333, 0.0, 0.4433], ["Si", 0.1667, 0.1667, 0.4433], ["Si", 0.3333, 0.5, 0.4433], ["Si", 0.5, 0.8333, 0.4433], ["Si", 0.5, 0.3333, 0.4433], ["Si", 0.6667, 0.6667, 0.4433], ["Si", 0.8333, 0.0, 0.4433], ["Si", 0.6667, 0.1667, 0.4433], ["Si", 0.8333, 0.5, 0.4433], ["Si", 0.0, 0.8333, 0.4433], ["Si", 0.0, 0.3333, 0.4433], ["C", 1.0, 0.5, 0.4294], ["C", 0.1667, 0.8333, 0.4294], ["C", 0.0, 0.0, 0.4294], ["C", 0.1667, 0.3333, 0.4294], ["C", 0.3333, 0.6667, 0.4294], ["C", 0.3333, 0.1667, 0.4294], ["C", 0.5, 0.5, 0.4294], ["C", 0.6667, 0.8333, 0.4294], ["C", 0.5, 1.0, 0.4294], ["C", 0.6667, 0.3333, 0.4294], ["C", 0.8333, 0.6667, 0.4294], ["C", 0.8333, 0.1667, 0.4294], ["Si", 1.0, 0.5, 0.3871], ["Si", 0.1667, 0.8333, 0.3871], ["Si", 0.0, 0.0, 0.3871], ["Si", 0.1667, 0.3333, 0.3871], ["Si", 0.3333, 0.6667, 0.3871], ["Si", 0.3333, 0.1667, 0.3871], ["Si", 0.5, 0.5, 0.3871], ["Si", 0.6667, 0.8333, 0.3871], ["Si", 0.5, 1.0, 0.3871], ["Si", 0.6667, 0.3333, 0.3871], ["Si", 0.8333, 0.6667, 0.3871], ["Si", 0.8333, 0.1667, 0.3871], ["C", 0.1667, 0.6667, 0.373], ["C", 0.3333, 0.0, 0.373], ["C", 0.1667, 0.1667, 0.373], ["C", 0.3333, 0.5, 0.373], ["C", 0.5, 0.8333, 0.373], ["C", 0.5, 0.3333, 0.373], ["C", 0.6667, 0.6667, 0.373], ["C", 0.8333, 0.0, 0.373], ["C", 0.6667, 0.1667, 0.373], ["C", 0.8333, 0.5, 0.373], ["C", 0.0, 0.8333, 0.373], ["C", 0.0, 0.3333, 0.373], ["H", 0.1667, 0.6667, 0.3491], ["H", 0.3333, 0.0, 0.3491], ["H", 0.1667, 0.1667, 0.3491], ["H", 0.3333, 0.5, 0.3491], ["H", 0.5, 0.8333, 0.3491], ["H", 0.5, 0.3333, 0.3491], ["H", 0.6667, 0.6667, 0.3491], ["H", 0.8333, 0.0, 0.3491], ["H", 0.6667, 0.1667, 0.3491], ["H", 0.8333, 0.5, 0.3491], ["H", 0.0, 0.8333, 0.3491], ["H", 0.0, 0.3333, 0.3491], ["Si", 0.9958, 0.4999, 0.9993], ["Si", 0.1643, 0.8341, 0.9997], ["Si", 0.0071, 0.008, 0.9993], ["Si", 0.1682, 0.3367, 0.0008], ["Si", 0.3326, 0.6672, 0.0012], ["Si", 0.3349, 0.1725, 0.0008], ["Si", 0.4979, 0.5031, 0.0014], ["Si", 0.6687, 0.8366, 0.0001], ["Si", 0.4955, 0.9946, 0.9996], ["Si", 0.6625, 0.3343, 0.9987], ["Si", 0.8292, 0.6695, 0.0006], ["Si", 0.832, 0.1641, 0.9988], ["C", 0.1654, 0.6679, 0.0135], ["C", 0.3316, 0.0016, 0.0131], ["C", 0.1689, 0.1713, 0.0148], ["C", 0.3321, 0.5021, 0.0151], ["C", 0.5006, 0.8331, 0.0144], ["C", 0.5, 0.3369, 0.0146], ["C", 0.6649, 0.669, 0.0143], ["C", 0.836, 0.0008, 0.0137], ["C", 0.6641, 0.166, 0.0123], ["C", 0.8305, 0.5014, 0.0136], ["C", 0.9992, 0.8359, 0.0134], ["C", 0.9986, 0.3341, 0.0129], ["Si", 0.1662, 0.6668, 0.056], ["Si", 0.3328, 0.0001, 0.0559], ["Si", 0.1669, 0.1674, 0.0565], ["Si", 0.333, 0.5001, 0.0567], ["Si", 0.5005, 0.8334, 0.0563], ["Si", 0.5001, 0.3339, 0.0564], ["Si", 0.6665, 0.6671, 0.0564], ["Si", 0.834, 1.0, 0.0559], ["Si", 0.6661, 0.1664, 0.0553], ["Si", 0.8326, 0.5, 0.0558], ["Si", 0.9998, 0.8339, 0.0559], ["Si", 0.9995, 0.3333, 0.0557], ["C", 0.1667, 0.5, 0.0702], ["C", 0.3333, 0.8333, 0.0702], ["C", 0.1667, 1.0, 0.0702], ["C", 0.3333, 0.3333, 0.0702], ["C", 0.5, 0.6667, 0.0702], ["C", 0.5, 0.1667, 0.0702], ["C", 0.6667, 0.5, 0.0702], ["C", 0.8333, 0.8333, 0.0702], ["C", 0.6667, 1.0, 0.0702], ["C", 0.8333, 0.3333, 0.0702], ["C", 0.0, 0.6667, 0.0702], ["C", 0.0, 0.1667, 0.0702], ["Si", 0.1667, 0.5, 0.1125], ["Si", 0.3333, 0.8333, 0.1125], ["Si", 0.1667, 1.0, 0.1125], ["Si", 0.3333, 0.3333, 0.1125], ["Si", 0.5, 0.6667, 0.1125], ["Si", 0.5, 0.1667, 0.1125], ["Si", 0.6667, 0.5, 0.1125], ["Si", 0.8333, 0.8333, 0.1125], ["Si", 0.6667, 1.0, 0.1125], ["Si", 0.8333, 0.3333, 0.1125], ["Si", 0.0, 0.6667, 0.1125], ["Si", 0.0, 0.1667, 0.1125], ["C", 0.1667, 0.6667, 0.1265], ["C", 0.3333, 0.0, 0.1265], ["C", 0.1667, 0.1667, 0.1265], ["C", 0.3333, 0.5, 0.1265], ["C", 0.5, 0.8333, 0.1265], ["C", 0.5, 0.3333, 0.1265], ["C", 0.6667, 0.6667, 0.1265], ["C", 0.8333, 0.0, 0.1265], ["C", 0.6667, 0.1667, 0.1265], ["C", 0.8333, 0.5, 0.1265], ["C", 0.0, 0.8333, 0.1265], ["C", 0.0, 0.3333, 0.1265], ["Si", 0.1667, 0.6667, 0.1687], ["Si", 0.3333, 0.0, 0.1687], ["Si", 0.1667, 0.1667, 0.1687], ["Si", 0.3333, 0.5, 0.1687], ["Si", 0.5, 0.8333, 0.1687], ["Si", 0.5, 0.3333, 0.1687], ["Si", 0.6667, 0.6667, 0.1687], ["Si", 0.8333, 0.0, 0.1687], ["Si", 0.6667, 0.1667, 0.1687], ["Si", 0.8333, 0.5, 0.1687], ["Si", 0.0, 0.8333, 0.1687], ["Si", 0.0, 0.3333, 0.1687], ["C", 1.0, 0.5, 0.1826], ["C", 0.1667, 0.8333, 0.1826], ["C", 0.0, 0.0, 0.1826], ["C", 0.1667, 0.3333, 0.1826], ["C", 0.3333, 0.6667, 0.1826], ["C", 0.3333, 0.1667, 0.1826], ["C", 0.5, 0.5, 0.1826], ["C", 0.6667, 0.8333, 0.1826], ["C", 0.5, 1.0, 0.1826], ["C", 0.6667, 0.3333, 0.1826], ["C", 0.8333, 0.6667, 0.1826], ["C", 0.8333, 0.1667, 0.1826], ["Si", 1.0, 0.5, 0.2249], ["Si", 0.1667, 0.8333, 0.2249], ["Si", 0.0, 0.0, 0.2249], ["Si", 0.1667, 0.3333, 0.2249], ["Si", 0.3333, 0.6667, 0.2249], ["Si", 0.3333, 0.1667, 0.2249], ["Si", 0.5, 0.5, 0.2249], ["Si", 0.6667, 0.8333, 0.2249], ["Si", 0.5, 1.0, 0.2249], ["Si", 0.6667, 0.3333, 0.2249], ["Si", 0.8333, 0.6667, 0.2249], ["Si", 0.8333, 0.1667, 0.2249], ["C", 0.1667, 0.6667, 0.239], ["C", 0.3333, 0.0, 0.239], ["C", 0.1667, 0.1667, 0.239], ["C", 0.3333, 0.5, 0.239], ["C", 0.5, 0.8333, 0.239], ["C", 0.5, 0.3333, 0.239], ["C", 0.6667, 0.6667, 0.239], ["C", 0.8333, 0.0, 0.239], ["C", 0.6667, 0.1667, 0.239], ["C", 0.8333, 0.5, 0.239], ["C", 0.0, 0.8333, 0.239], ["C", 0.0, 0.3333, 0.239], ["H", 0.1667, 0.6667, 0.2629], ["H", 0.3333, 0.0, 0.2629], ["H", 0.1667, 0.1667, 0.2629], ["H", 0.3333, 0.5, 0.2629], ["H", 0.5, 0.8333, 0.2629], ["H", 0.5, 0.3333, 0.2629], ["H", 0.6667, 0.6667, 0.2629], ["H", 0.8333, 0.0, 0.2629], ["H", 0.6667, 0.1667, 0.2629], ["H", 0.8333, 0.5, 0.2629], ["H", 0.0, 0.8333, 0.2629], ["H", 0.0, 0.3333, 0.2629], ["O", 0.5087, 0.1684, 0.694], ["Ge", 0.0434, 0.359, 0.6745], ["O", 0.4819, 0.6794, 0.9211], ["O", 0.1928, 0.4939, 0.9155], ["O", 0.894, 0.0744, 0.8628], ["O", 0.6657, 0.6622, 0.8672], ["O", 0.7976, 0.398, 0.7977], ["O", 0.0035, 0.468, 0.6495], ["O", 0.9643, 0.1806, 0.6942], ["O", 0.8404, 0.2208, 0.9056], ["O", 0.3864, 0.342, 0.6968], ["O", 0.3424, 0.3451, 0.9216], ["O", 0.0111, 0.3635, 0.7519], ["Ga", 0.9695, 0.6831, 0.8562], ["O", 0.3232, 0.8748, 0.8114], ["Ge", 0.3598, 0.2286, 0.8403], ["O", 0.4672, 0.6273, 0.8054], ["O", 0.498, 0.9908, 0.6486], ["Ga", 0.9585, 0.1846, 0.736], ["O", 0.5198, 0.6686, 0.6929], ["O", 0.1918, 0.3456, 0.9638], ["Ge", 0.9871, 0.227, 0.8863], ["O", 0.3499, 0.6272, 0.8553], ["O", 0.6479, 0.308, 0.6486], ["Ge", 0.2517, 0.8263, 0.7292], ["Ge", 0.525, 0.6245, 0.7697], ["Ga", 0.011, 0.8226, 0.6784], ["O", 0.6219, 0.5342, 0.7737], ["O", 0.8369, 0.6839, 0.6483], ["O", 0.492, 0.4146, 0.8557], ["O", 0.3305, 0.1928, 0.749], ["Ga", 0.5045, 0.6012, 0.8432], ["Ga", 0.4622, 0.1529, 0.7366], ["O", 0.8446, 0.8353, 0.6933], ["Ga", 0.107, 0.3083, 0.8186], ["O", 0.6765, 0.4896, 0.6932], ["O", 0.4587, 0.2208, 0.8091], ["Ge", 0.1846, 0.4978, 0.7618], ["O", 0.1856, 0.2948, 0.7831], ["Ga", 0.3564, 0.4899, 0.7042], ["O", 0.3404, 0.1903, 0.964], ["Ge", 0.334, 0.5021, 0.9404], ["O", 0.8326, 0.152, 0.9633], ["Ga", 0.222, 0.6793, 0.8242], ["O", 0.1341, 0.6561, 0.8629], ["O", 0.153, 0.8639, 0.7572], ["Ge", 0.72, 0.446, 0.7691], ["Ga", 0.6465, 0.1597, 0.8958], ["O", 0.439, 0.9673, 0.7431], ["Ge", 0.8467, 0.5036, 0.7056], ["O", 0.0481, 0.7096, 0.8155], ["Ge", 0.46, 0.8341, 0.9358], ["O", 0.3367, 0.6582, 0.964], ["O", 0.0373, 0.032, 0.9632], ["Ge", 0.1613, 0.8711, 0.7957], ["O", 0.1486, 0.0261, 0.8015], ["O", 0.3636, 0.6816, 0.648], ["O", 0.3166, 0.8229, 0.9133], ["O", 0.8153, 0.5077, 0.8662], ["Ga", 0.5185, 0.3488, 0.9374], ["O", 0.9864, 0.5034, 0.9629], ["O", 0.2143, 0.2592, 0.8437], ["O", 0.9908, 0.9931, 0.649], ["Ge", 0.7494, 0.0601, 0.8336], ["Ga", 0.8503, 0.9988, 0.6742], ["O", 0.1767, 0.4676, 0.7003], ["Ga", 0.7734, 0.2264, 0.7823], ["O", 0.9565, 0.8462, 0.8587], ["O", 0.6709, 0.8391, 0.9628], ["O", 0.8105, 0.1454, 0.6484], ["O", 0.2182, 0.0444, 0.9162], ["O", 0.6098, 0.9852, 0.9162], ["Ga", 0.6722, 0.7069, 0.9342], ["O", 0.5843, 0.2921, 0.9008], ["O", 0.0722, 0.3784, 0.8626], ["Ge", 0.6506, 0.4771, 0.8798], ["O", 0.6502, 0.5362, 0.9176], ["Ga", 0.6874, 0.6636, 0.6758], ["O", 0.3595, 0.1679, 0.6492], ["O", 0.6386, 0.2719, 0.7522], ["O", 0.7912, 0.8746, 0.9094], ["O", 0.3639, 0.0839, 0.858], ["Ge", 0.1738, 0.1345, 0.7687], ["Ga", 0.9522, 0.6333, 0.9454], ["Ge", 0.1904, 0.8751, 0.9237], ["O", 0.9007, 0.1995, 0.8122], ["O", 0.149, 0.3211, 0.6485], ["O", 0.0205, 0.0625, 0.7465], ["O", 0.6479, 0.3383, 0.9628], ["Ga", 0.6827, 0.1743, 0.6755], ["O", 0.6625, 0.8354, 0.6488], ["Ga", 0.3361, 0.9865, 0.6721], ["O", 0.6102, 0.7909, 0.7525], ["Ge", 0.2015, 0.5518, 0.8797], ["O", 0.2305, 0.672, 0.7491], ["O", 0.3569, 0.8283, 0.6936], ["Ge", 0.186, 0.1673, 0.9391], ["Ge", 0.5084, 0.3319, 0.6724], ["O", 0.8402, 0.3376, 0.6953], ["O", 0.1989, 0.933, 0.703], ["O", 0.7706, 0.1108, 0.7501], ["Ge", 0.4949, 0.8088, 0.6738], ["O", 0.167, 0.8601, 0.6481], ["O", 0.0394, 0.1596, 0.9161], ["Ge", 0.8064, 0.8594, 0.8685], ["O", 0.4652, 0.957, 0.964], ["O", 0.3583, 0.5153, 0.7479], ["Ga", 0.8032, 0.0419, 0.931], ["O", 0.6387, 0.1085, 0.8564], ["O", 0.6499, 0.9767, 0.6948], ["Ga", 0.6053, 0.9466, 0.7386], ["O", 0.8211, 0.6755, 0.9633], ["O", 0.4939, 0.5129, 0.9642], ["O", 0.6932, 0.8739, 0.8396], ["O", 0.8555, 0.5485, 0.7432], ["O", 0.0229, 0.7288, 0.9105], ["O", 0.0005, 0.6569, 0.6938], ["O", 0.5308, 0.4913, 0.648], ["Ga", 0.4801, 0.0709, 0.8266], ["O", 0.1422, 0.8162, 0.9626], ["O", 0.1678, 0.5104, 0.8025], ["O", 0.628, 0.0589, 0.8035]]}, "definitions": "The barrier for holes is the channel's valence edge less the insulator's, and that for electrons is the insulator's conduction edge less the channel's. By our own rule, the glass's valence edge passes over one filled level for every 20 anions, which in oxides usually puts it 0.2 to 0.7 eV under the highest, and with nitrogen can put it further. Its conduction edge passes over up to as many empty levels that are spread over fewer than ten atoms.", "run_times": ["r²SCAN and HSE06 on the channel's crystal (8 atoms): 8 s on 16 vCPUs (Intel Xeon).", "melt, quench and vibrations of the glass with PET-MAD, 6 runs (121 atoms): 2,580 to 3,208 s each on 4 vCPUs (AMD EPYC).", "r²SCAN relaxation of the glass in the DFT code, 6 runs (121 atoms): 182 to 1,149 s each on 16 vCPUs (AMD EPYC, Intel Xeon).", "levels of the glass in the DFT code, once with HSE06 and twice with dielectric-dependent PBE0, 6 runs (121 atoms): 630 to 1,525 s each on 16 vCPUs (AMD EPYC, Intel Xeon).", "melt and quench of the insulator on the channel with PET-MAD, 10 runs (290 atoms): 1,014 to 2,062 s each on 16 vCPUs (AMD EPYC, Intel Xeon).", "r²SCAN relaxation of the stack in the DFT code, 10 runs (386 atoms): 185 to 809 s each on 16 vCPUs (Intel Xeon)."]}